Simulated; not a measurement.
{"formula": "Cs2AcCo2O6", "space_group": "R-3m", "property": "magnetic ground state among collinear orders", "method": {"name": "r²SCAN+U (U = 2.3 eV on Co)", "program": "dft", "known_error": "On oxides and halides with a U in our tests, it told rightly whether a magnet has a net moment or is an antiferromagnet in 158 of 184, missed measured ordered moments by 0.3 μB on average, and gave an order to 10 of 11 that really have none."}, "notes": ["The moments are spins alone, and a site's is that within a sphere whose radius is about 0.4 of its atom's shortest bond.", "The values with spin–orbit coupling rest on a further run, with no atom moved and the spins started along c. All the others leave it out."], "caution": "Some of these results are doubtful; see the notes after them.", "values": {"magnetic_order": "antiferromagnetic", "kind_of_order_is_decided_in_this_method": false, "net_moment_μB_per_formula_unit": 0.0, "site_moments_μB": {"Co": [2.47, -2.47], "O": [0.23, -0.23, 0.2, -0.2]}, "with_spin_orbit": {"sizes_of_spin_moments_μB": {"Co": 2.47, "O": 0.21}}, "without_it_on_the_same_k_points": {"sizes_of_spin_moments_μB": {"Co": 2.47, "O": 0.21}}, "list_of_orders": [{"order": "the ground state's order (spins opposed in all of the Co–Co pairs at 3.45 Å and none at 4.79 Å)", "energy_meV_per_magnetic_atom": -2.5}, {"order": "spins opposed in all of the Co–Co pairs at 3.45 Å and all at 4.79 Å", "energy_meV_per_magnetic_atom": -0.5}, {"order": "parallel spins", "energy_meV_per_magnetic_atom": 0}, {"order": "spins opposed in none of the Co–Co pairs at 3.45 Å and all at 4.79 Å", "energy_meV_per_magnetic_atom": 2.1}]}, "structure": {"cell": {"a": 6.334, "c": 19.769}, "sites": [["Cs", "6c", 0, 0, 0.2108], ["Co", "6c", 0, 0, 0.413], ["Ac", "3a", 0, 0, 0], ["O", "18h", 0.1574, 0.8426, 0.5879]], "relaxed_in": "r²SCAN+U (U = 2.3 eV on Co)", "starting_structure": "a calculated one from the Alexandria database"}, "ground_state": {"method": "r²SCAN+U", "program": "dft", "energy_above_hull_meV_per_atom": 136}, "notes_on_the_results": {"notes": ["By their coarse meshes of k-points, the list's energies can be several meV off.", "The magnetic order is undecided, since the lowest states are too close to rank with confidence. One of them has a net moment of 7.0 μB per formula unit, and the values are for another. Spins are opposed in all of the Co–Co pairs at 3.44 Å and in none at 4.83 Å. The spins form (001) layers 3.1 to 3.4 Å apart, two up and two down.", "This is the lowest state found from 14 collinear starts. The list's distances and energies, per Co, are from rougher runs with fewer k-points, on the structure relaxed from parallel spins. With the two compared states relaxed and with the full k-points, this state lies 2.5 meV per Co below parallel spins. The list leaves out further states, from +7.7 up.", "In its magnetic order, a distortion strains the crystal by up to 1.2% and shifts atoms by up to 0.06 Å, which is averaged out in the structure that is given.", "The electrons with a U may settle in several states, and this is the lowest that a search found in this cell.", "The ground state's Fermi level lies about 0.2 eV below a gap of about 1.7 eV, with 2 holes between them for every 22 atoms.", "The crystal comes out as a metal with its U, which suits insulators: a U favours moments, and an order of charges or orbitals that would open a gap can be missed."]}}